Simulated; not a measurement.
{"formula": "Ba6MgGa2", "space_group": "Immm", "property": "Bader charges", "method": {"name": "r²SCAN, with Bader's analysis of the density", "program": "our DFT code", "known_error": "In our tests on over 100 crystals, our DFT code's and VASP's mean charges of an element differed by 0.01 e in the median, and by about 0.3 e at most, in perchlorates, where our DFT code's match a calculation with all the electrons."}, "notes": ["Sites are numbered by element in the order of the structure's list, and are given only where an element's atoms differ by 0.05 e or more.", "A range is over the atoms of one site, which the magnetic order or its distortion makes unlike.", "A Bader charge is not an oxidation state: in a salt it's usually smaller, and in an alloy it also counts how the atoms share the space.", "Our own script averages the atoms' charges, and gives any maximum of the density on a bond between two like atoms of a non-metal or metalloid to those atoms.", "Electrons between the atoms, as in an electride, count as an atom's unless the density has a maximum there."], "caution": "The crystal's structure or ground state is in some doubt; see the notes after the results.", "structure": {"cell": {"a": 11.464, "b": 11.78, "c": 12.362}, "sites": [["Ba", "8l", 0, 0.192, 0.2409], ["Ba", "8m", 0.3257, 0, 0.3311], ["Ba", "8n", 0.2793, 0.1804, 0], ["Mg", "2a", 0, 0, 0], ["Mg", "2c", 0.5, 0.5, 0], ["Ga", "4g", 0, 0.3291, 0], ["Ga", "4j", 0.5, 0, 0.1012]], "relaxed_in": "r²SCAN", "starting_structure": "a calculated one from the Alexandria database"}, "values": {"mean_charges_e": {"Ba": 0.79, "Mg": -1.48, "Ga": -1.62}, "charges_of_unlike_sites_e": {"Ba1": {"from": 0.34, "to": 0.77}, "Ba2": 0.88, "Ba3": 0.92, "Mg1": -1.37, "Mg2": -1.59, "Ga1": -1.77, "Ga2": -1.46}, "mean_basin_volumes_Å3": {"Ba": 43.1, "Mg": 67.3, "Ga": 45.9}}, "ground_state": {"method": "r²SCAN", "program": "our DFT code", "energy_above_hull_meV_per_atom": 25, "magnetic_order": "antiferromagnetic"}, "notes_on_the_results": {"notes": ["The remaining notes are on the crystal's structure and ground state.", "DFT often gives a metal weak moments that the real one lacks, so this one's may not be real.", "In its magnetic order, a distortion shifts atoms by up to 0.03 Å, which is averaged out in the structure that is given."]}, "run_times": {"this_property": ["Our DFT code, r²SCAN single point with Bader charges, with its SCF unconverged (36 atoms, 64 k-points, spin-polarised): 50 min on 16 vCPUs (Intel Xeon).", "Our DFT code, r²SCAN single point with Bader charges (36 atoms, 64 k-points, spin-polarised): 91 min on 32 vCPUs (Intel Xeon).", "Together these used 62 vCPU-hours."]}}